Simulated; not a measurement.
{"formula": "Ti3GeC2", "space_group": "P6_3/mmc", "property": "vacancy", "of": {"defect": "C vacancy", "charge": 0}, "method": {"name": "r²SCAN supercell, relaxed in a fixed cell", "program": "dft", "known_error": "In 25 pure metals the vacancy's energy was 0.3 eV from the measured one on average and up to 1.1 eV off; no alloy or metallic compound was checked, and of magnetic compounds only two oxides, whose O vacancies were 0.3 and 0.9 eV too high."}, "notes": ["It is in a supercell of 108 atoms that repeats every 9.3 Å.", "In the compound the chemical potential of C is at most its element's, and wherever it is lower, the vacancy costs less by as much."], "structure": {"cell": {"a": 3.09, "c": 17.803}, "sites": [["Ti", "2a", 0, 0, 0], ["Ti", "4f", "1/3", "2/3", 0.1328], ["Ge", "2b", 0, 0, 0.25], ["C", "4f", "1/3", "2/3", 0.572]], "relaxed_in": "r²SCAN", "starting_structure": "a calculated one from the Materials Project"}, "values": {"formation_energy_with_its_atom_put_in_its_element_eV": 2.77, "the_same_with_no_atom_moved_eV": 3.06, "element_as": "graphite (space group P6_3/mmc)", "change_of_net_moment_muB": 0.0}, "ground_state": {"method": "r²SCAN", "program": "dft", "energy_above_hull_meV_per_atom": 0, "magnetic_order": "none"}, "notes_on_the_results": {"notes": ["Relaxing moves the nearest atoms: 6 Ti by 0.07 Å outwards on average.", "A learned potential (PET-OMat) gave DFT its first guess, and found no other low minimum by pushing the atoms around this vacancy."]}, "run_times": {"this_property": ["The learned potential PET-OMat, relaxations of a supercell with a vacancy (107 atoms, 1 defect position): 35 s on 16 vCPUs (Intel Xeon).", "r²SCAN relaxation in a fixed cell, 2 runs (18 k-points, 4 steps): 63 s (108 atoms) and 67 s (107 atoms) on 16 vCPUs (AMD EPYC).", "r²SCAN single point, 5 runs: from 8 s (12 atoms, 1,764 k-points) to 3.7 min (107 atoms, 196 k-points) on 16 vCPUs (AMD EPYC), summing to 8.2 min.", "r²SCAN single point (12 atoms, 162 k-points): 6 s on 4 vCPUs (AMD EPYC).", "Together these used 2.9 vCPU-hours.", "Its runs, timed or not, include those on the perfect crystal, but not any shared ones behind its element's energy."]}}